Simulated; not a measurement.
{"formula": "InGa3N4", "space_group": "P3m1", "property": "Bader charges", "method": {"name": "r²SCAN, with Bader's analysis of the density", "program": "our DFT code", "known_error": "In our tests on over 100 crystals, our DFT code's and VASP's mean charges of an element differed by 0.01 e in the median, and by about 0.3 e at most, in perchlorates, where our DFT code's match a calculation with all the electrons."}, "notes": ["A Bader charge is not an oxidation state: in a salt it's usually smaller, and in an alloy it also counts how the atoms share the space.", "Our own script averages the atoms' charges, and gives any maximum of the density on a bond between two like atoms of a non-metal or metalloid to those atoms."], "values": {"mean_charges_e": {"In": 1.55, "Ga": 1.64, "N": -1.62}, "mean_basin_volumes_Å3": {"In": 14.1, "Ga": 9.6, "N": 14.0}}, "structure": {"cell": {"a": 3.267, "c": 10.718}, "sites": [["In", "1a", 0, 0, 0], ["Ga", "1a", 0, 0, 0.4997], ["Ga", "1b", "1/3", "2/3", 0.2605], ["Ga", "1b", "1/3", "2/3", 0.7387], ["N", "1a", 0, 0, 0.2031], ["N", "1a", 0, 0, 0.6814], ["N", "1b", "1/3", "2/3", 0.4422], ["N", "1b", "1/3", "2/3", 0.9181]], "relaxed_in": "r²SCAN", "starting_structure": "a calculated one from the Alexandria database"}, "ground_state": {"method": "r²SCAN", "program": "our DFT code", "energy_above_hull_meV_per_atom": 64, "magnetic_order": "none"}, "notes_on_the_results": {"notes": ["The remaining notes are on the crystal's structure and ground state.", "At its size, the gap in r²SCAN is typically 20 to 40% too narrow, by our tests, and can be under half the real one."]}, "run_times": {"this_property": ["Our DFT code, r²SCAN single point with Bader charges (8 atoms, 576 k-points): 8 s on 4 vCPUs (AMD EPYC)."]}}